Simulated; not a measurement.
{"formula": "ErPd2Si", "space_group": "Pnma", "property": "pair of antisites", "of": {"defect": "Pd and Si on each other's sites", "charge": 0}, "method": {"name": "r²SCAN supercell, relaxed in a fixed cell", "program": "our DFT code", "known_error": "It wasn't checked against measurement; in our tests larger cells changed it by up to 0.52 eV, and may change it by more where the two atoms aren't neighbours or leave their sites."}, "notes": ["Two nearby atoms of unlike elements, from among Er, Pd and Si, were exchanged in a supercell of 64 atoms that repeats every 10.9 Å, and all atoms were relaxed in the fixed cell.", "The remaining notes are on the crystal's structure and ground state.", "Er is calculated as trivalent, with its 4f electrons held in the core, so their moment and levels are left out. Its PAW file is pslibrary's, regenerated with an added f projector that was set by agreement with VASP."], "structure": {"cell": {"a": 7.237, "b": 6.927, "c": 5.474}, "sites": [["Er", "4c", 0.0277, 0.25, 0.1427], ["Pd", "8d", 0.1785, 0.0515, 0.593], ["Si", "4c", 0.3778, 0.25, 0.858]], "relaxed_in": "r²SCAN", "starting_structure": "a calculated one from the Materials Project"}, "values": {"energy_to_exchange_two_nearby_atoms_eV": 1.74}, "ground_state": {"method": "r²SCAN", "program": "our DFT code", "energy_above_hull_meV_per_atom": 0, "magnetic_order_without_4f_moments": "none"}, "notes_on_the_results": {"notes": ["The cheapest pair is Pd–Si (2.49 Å), whose exchange takes 1.74 eV.", "The mean distance to the atoms that were nearest to each site goes from 2.57 to 2.45 Å with Si on Pd's site (2 Pd and 2 Si, which end at 2.36 to 2.53 Å) and from 2.51 to 2.70 Å with Pd on Si's site (1 Si and 5 Pd, which end at 2.36 to 2.91 Å). Those atoms are each site's nearest before the swap, and needn't be so afterwards. The only distance that shortens by 0.4 Å or more, to under 3.6 Å, is Pd–Si, from 3.01 to 2.60 Å.", "A learned potential (PET-OMat) gave DFT its first guesses, and found no other low minimum by pushing the atoms around this pair, leaving aside any in which it goes back. Also relaxed: Pd–Si (2.46 Å), 0.07 eV higher; Pd–Si (2.59 Å), 0.22 eV higher. Part of that comparison is only on the relaxation's coarser k-points. Further pairs were relaxed only with that potential, which puts Er–Pd (2.95 Å), Er–Pd (3.03 Å), Er–Pd (2.99 Å) and 3 more higher, though it can misrank them."]}, "run_times": {"this_property": ["The learned potential PET-OMat, relaxations of a supercell with an antisite pair (64 atoms, 9 defect positions): 40 s on 16 vCPUs (AMD EPYC).", "Our DFT code, r²SCAN relaxation in a fixed cell, 4 runs (64 atoms, 16 k-points): from 73 s (4 steps) to 1.7 min (5 steps) on 16 vCPUs (AMD EPYC), summing to 5.5 min.", "Our DFT code, r²SCAN single point, 9 runs: from 20 s (16 atoms, 576 k-points) to 7.7 min (64 atoms, 144 k-points) on 16 vCPUs (AMD EPYC), summing to 27 min.", "Our DFT code, r²SCAN single point (16 atoms, 64 k-points): 14 s on 4 vCPUs (AMD EPYC).", "Together these used 8.9 vCPU-hours.", "Its runs, timed or not, include those on the perfect crystal."]}}